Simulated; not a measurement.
{"series": "TiCpCl3* → Ti(cyclo[CCHCHCHCH])Cl3* + H* (Cp is cyclopentadienyl, C5H5) on γ-TiAl(110)", "what_changes": "the layer that covers the face", "about": "These values are gathered from the members' own records, and the series may have further members that aren't given here. A pair of members is compared in the methods that have both. The methods disagree on it if two put it in opposite orders, each by more than any stated margin, and it's otherwise too close to tell if one is within that margin. Signs are counted likewise. A percentage is null where the mean size is within the margin. Agreement between methods doesn't show that they're right.", "quantities": [{"quantity": "the top above the free molecule, in eV", "methods_and_checks": ["Plane-wave PAW DFT. rev-vdW-DF2 made the structures and vibrations, from starts that learned potentials proposed, and r²SCAN+rVV10, optB88-vdW and RPBE are single points on those structures. optB88-vdW is close kin to rev-vdW-DF2, so their agreement shows little. RPBE has no dispersion, so it binds large fragments too weakly, to the slab and to each other. A star marks what is adsorbed. Energies are electronic, with no zero-point energy unless they say so. PET-MAD ran with D3 dispersion. A covered cell keeps its whole layer, and no barrier to getting through that is counted. Against 15 barriers of small molecules on Ru, Rh, Ir and NiAl, derived from measurements (three are those of functionals that match molecular beams, one of them RPBE), the mean absolute error was 0.41 eV (46% of the mean size) in rev-vdW-DF2, 0.50 (55%) in r²SCAN+rVV10, 0.35 (39%) in optB88-vdW and 0.16 (18%) in RPBE. On average rev-vdW-DF2 put the 7 from the gas 0.56 eV (77%) too low, the 5 splittings on the surface 0.29 eV (31%) too low and the 3 recombinations 0.28 eV (22%) too high. In rev-vdW-DF2, 29 differences between them of over 0.2 eV (0.87 on average) were 58% off, and 86% had the right sign. So rev-vdW-DF2 missed our pass mark (0.2 eV and 25%, with differences under 50% off and 85% right in sign). RPBE met it. Trends between faces are barely tested. No measured case had a halogen, a precursor or a large ligand, or was on Mo or a silicide. That check is of clean faces. Among spectators only two values were checked, water's binding among O on Ru and CO's barrier to burning among O on Rh (with 0.44 of a layer, against the measured 0.5), and the mean absolute error was 0.18 eV (20% of the mean size) in rev-vdW-DF2, 0.33 (37%) in r²SCAN+rVV10, 0.18 (21%) in optB88-vdW and 0.27 (30%) in RPBE. These are too few for a pass."], "members": [{"member": "none", "r²SCAN+rVV10": 0.13, "optB88-vdW": 0.11, "RPBE": 1.52}, {"member": "CH3CH(CH2)CH3*, 5 in the cell, or 3.7 a nm² (CH3CH(CH2)CH3 is isobutyl, C4H9)", "note": "Its own record lists doubts. ", "rev-vdW-DF2": 1.31, "r²SCAN+rVV10": 1.33, "optB88-vdW": 1.11, "RPBE": 4.19}, {"member": "C2H5*, 8 in the cell, or 5.8 a nm²", "note": "Its own record lists doubts.", "rev-vdW-DF2": 2.19, "r²SCAN+rVV10": 2.19, "optB88-vdW": 2.02, "RPBE": 4.71}, {"member": "H*, 9 in the cell, or 6.6 a nm²", "note": "Its own record lists doubts. ", "rev-vdW-DF2": -0.47, "optB88-vdW": -0.6, "RPBE": 0.93}, {"member": "CH3*, 10 in the cell, or 7.3 a nm²", "note": "Its own record lists doubts. ", "r²SCAN+rVV10": 1.63, "optB88-vdW": 1.68, "RPBE": 3.92}, {"member": "Cl*, 10 in the cell, or 7.3 a nm²", "note": "Its own record lists doubts. ", "r²SCAN+rVV10": 0.17, "optB88-vdW": 0.13, "RPBE": 2.51}, {"member": "Al*, 24 in the cell, or 17.5 a nm²", "note": "The saddle's mode hardly changes the reacting C–H distance, so it's mainly another motion, such as a turn, a slide or an approach to the slab. Its own record lists doubts.", "rev-vdW-DF2": -0.01, "r²SCAN+rVV10": 0.03, "optB88-vdW": -0.14, "RPBE": 1.29}, {"member": "Ti*, 26 in the cell, or 19.0 a nm²", "note": "Its own record lists doubts. ", "r²SCAN+rVV10": -5.76, "optB88-vdW": -5.19, "RPBE": -3.51}]}]}